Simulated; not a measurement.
{"formula": "Ni2GaO4", "space_group": "Fd-3m", "property": "Bader charges", "method": {"name": "r²SCAN+U (U = 2.4 eV on Ni), with Bader's analysis of the density", "program": "our DFT code", "known_error": "In our tests on over 100 crystals, our DFT code's and VASP's mean charges of an element differed by 0.01 e in the median, and by about 0.3 e at most, in perchlorates, where our DFT code's match a calculation with all the electrons."}, "notes": ["A Bader charge is not an oxidation state: in a salt it's usually smaller, and in an alloy it also counts how the atoms share the space.", "Our own script averages the atoms' charges, and gives any maximum of the density on a bond between two like atoms of a non-metal or metalloid to those atoms.", "Electrons between the atoms, as in an electride, count as an atom's unless the density has a maximum there.", "The remaining notes are on the crystal's structure and ground state.", "r²SCAN+U can choose the wrong magnetic order, or give one to a crystal that really has none."], "caution": "The crystal's structure or ground state is in some doubt; see the notes after the results.", "values": {"mean_charges_e": {"Ni": 1.4, "Ga": 1.91, "O": -1.18}, "mean_basin_volumes_Å3": {"Ni": 7.8, "Ga": 8.9, "O": 11.2}}, "structure": {"origin_choice": 2, "cell": {"a": 8.224}, "sites": [["Ni", "16c", 0, 0, 0], ["Ga", "8b", 0.375, 0.375, 0.375], ["O", "32e", 0.2439, 0.2439, 0.2439]], "relaxed_in": "r²SCAN+U (U = 2.4 eV on Ni)", "starting_structure": "a calculated one from the Open Quantum Materials Database"}, "ground_state": {"method": "r²SCAN+U", "program": "our DFT code", "energy_above_hull_meV_per_atom": 14, "magnetic_order": "ferromagnetic"}, "notes_on_the_results": {"notes": ["The remaining notes are on the crystal's structure and ground state.", "Learned potentials relaxed some other structures of this formula and put them higher, and DFT didn't calculate them, so one may still be lower.", "The crystal comes out as a metal with its U, which suits insulators: a U favours moments, and an order of charges or orbitals that would open a gap can be missed."]}, "run_times": {"this_property": ["Our DFT code, r²SCAN+U single point with Bader charges (14 atoms, 9×9×9 k-mesh, spin-polarised): 40 s on 4 vCPUs (AMD EPYC)."]}}